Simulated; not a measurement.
{"formula": "C8H18F6O6P2S2", "space_group": "R-3m", "property": "refractive index and optical absorption", "method": {"name": "r²SCAN+rVV10 by independent particles, moved to HSE06's gap, without excitons, local fields, phonons or spin–orbit coupling", "program": "dft", "known_error": "In our tests on three crystals of molecules or rare-gas atoms the refractive index was 6 to 9% too high, partly because their relaxed cells are denser than the measured ones."}, "notes": ["The onsets rest on HSE06's gap, which is too narrow in such crystals, and leave out excitons, which lower a real edge and so take back much of that error, or reverse it. In our two tests, that gap lay 0.3 and 0.4 eV above the measured edge of absorption.", "Coordinates of k are in the reciprocal axes of the conventional cell.", "The remaining notes are on the crystal's structure and ground state.", "In a crystal of molecules, the gap in r²SCAN+rVV10 was typically 35 to 45% narrower than by G₀W₀ in our tests."], "values": {"refractive_index_at_long_wavelengths": 1.57, "electronic_permittivity": 2.46, "refractive_index_at_589_nm": 1.58, "refractive_index_at_589_nm_by_polarisation": {"across c": 1.59, "along c": 1.57}, "birefringence_at_long_wavelengths": 0.016, "birefringence_at_589_nm": 0.015, "abbe_number": 68, "onset_of_direct_absorption_at_1_per_μm_eV": 7.69, "onset_above_band_gap_eV": 0.87, "onset_of_direct_absorption_at_10_per_μm_eV": 9.01, "direct_absorption_at_589_nm_per_μm": 0, "efficiency_of_an_ideal_solar_cell_0.5_μm_thick_by_direct_absorption_percent": 0.0}, "structure": {"cell": {"a": 9.056, "c": 17.493}, "sites": [["C", "6c", 0, 0, 0.104], ["C", "18h", 0.1086, 0.8914, 0.5923], ["H", "18h", 0.1094, 0.8906, 0.6548], ["H", "36i", 0.0401, 0.2793, 0.5712], ["P", "6c", 0, 0, 0.437], ["O", "18h", 0.0901, 0.9099, 0.2285], ["S", "6c", 0, 0, 0.2092], ["F", "18h", 0.0798, 0.9202, 0.9233]], "relaxed_in": "r²SCAN+rVV10", "starting_structure": "a measured one from the Crystallography Open Database"}, "ground_state": {"method": "r²SCAN+rVV10", "program": "dft", "energy_above_hull_meV_per_atom": 279, "magnetic_order": "none"}, "notes_on_the_results": {"notes": ["Every transition is moved up by 1.21 eV, which makes the least direct gap 6.85 eV, as in HSE06. The band gap in HSE06 is 6.82 eV, and without phonons nothing is absorbed between the two.", "The transition across r²SCAN+rVV10's least direct gap, at the zone-boundary point k = (0.5, 0, 0.5), is forbidden or nearly so: its Kane energy 2|p|²/m is under 0.01 eV. The first transition at that point whose mean Kane energy is 1 eV or more lies 2.26 eV higher.", "Direct absorption that is under 1 per μm, but can still matter in a thick piece, begins at the least direct gap of 6.85 eV.", "Some polarisation reaches 1 per μm at 7.67 eV, and at 7.78 eV all of them do, a spread of 0.11 eV. By axis, it is first reached at 7.78 eV across c and 7.67 eV along c.", "Up to 14 eV, the mean ε₂, smoothed by 0.1 eV, has 6 peaks, of which the lowest in energy and the most prominent are 0.27 at 7.9 eV, 5.2 at 9.2 eV, 4.3 at 11.1 eV and 3.7 at 13.0 eV.", "The remaining notes are on the crystal's structure and ground state.", "Its volume ends 5% smaller than in the measured structure from which it began. The calculation leaves out thermal and zero-point expansion."]}, "run_times": {"this_property": ["HSE06 single point with band energies (42 atoms, 3×3×3 k-mesh, bands at 3 k-points): 35 s on 16 vCPUs (AMD EPYC).", "r²SCAN+rVV10 single point with independent-particle optics (42 atoms, 50 k-points, 182 bands, k·p interpolation between the k-points): 36 s on 16 vCPUs (AMD EPYC).", "r²SCAN+rVV10 single point with independent-particle optics (42 atoms, 50 k-points, 1 k-point for the optics, 74 empty bands): 10 s on 16 vCPUs (AMD EPYC).", "Together these used 22 vCPU-minutes."]}}